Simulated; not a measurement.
{"formula": "NbMnRu2", "space_group": "P4/mmm", "property": "Bader charges", "method": {"name": "r²SCAN, with Bader's analysis of the density", "program": "our DFT code", "known_error": "In our tests on over 100 crystals, our DFT code's and VASP's mean charges of an element differed by 0.01 e in the median, and by about 0.3 e at most, in perchlorates, where our DFT code's match a calculation with all the electrons."}, "notes": ["A Bader charge is not an oxidation state: in a salt it's usually smaller, and in an alloy it also counts how the atoms share the space.", "Our own script averages the atoms' charges, and gives any maximum of the density on a bond between two like atoms of a non-metal or metalloid to those atoms.", "Electrons between the atoms, as in an electride, count as an atom's unless the density has a maximum there.", "The remaining notes are on the crystal's structure and ground state.", "A non-collinear magnetic order, of which none was calculated, may be lower.", "r²SCAN can give a metal moments that are too large, or that the real one lacks, and can choose the wrong order."], "values": {"mean_charges_e": {"Nb": 1.27, "Mn": 0.67, "Ru": -0.97}, "mean_basin_volumes_Å3": {"Nb": 12.5, "Mn": 11.0, "Ru": 18.0}}, "structure": {"cell": {"a": 3.138, "c": 6.041}, "sites": [["Nb", "1a", 0, 0, 0], ["Mn", "1b", 0, 0, 0.5], ["Ru", "2h", 0.5, 0.5, 0.2514]], "relaxed_in": "r²SCAN", "starting_structure": "a calculated one from the Open Quantum Materials Database"}, "ground_state": {"method": "r²SCAN", "program": "our DFT code", "energy_above_hull_meV_per_atom": 20, "magnetic_order": "antiferromagnetic"}, "notes_on_the_results": {"notes": ["The remaining notes are on the crystal's structure and ground state.", "The crystal lies 20 meV per atom above another structure of this formula, one from the Materials Project in space group Fm-3m."]}, "run_times": {"this_property": ["Our DFT code, r²SCAN single point with Bader charges (16 atoms, 384 k-points, spin-polarised): 48 s on 16 vCPUs (AMD EPYC)."]}}